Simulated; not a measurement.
{"step": "Al(CH3)2* → Al(CH3)* + CH3*", "covered_by": "Al*, 13 in the cell, or 14.3 a nm²", "face": "CoAl(110)", "about": "Part of a network of reactions for the thermal atomic layer deposition of CoAl on itself. The slab was cut from the crystal at rev-vdW-DF2's lattice (a = 2.839 Å), and is 6.2 Å thick, with its lowest 50% of atoms held and Al and Co outermost. It's the face that NiAl and RhAl have lowest in rev-vdW-DF2, and its surface energy is 5% above that of CoAl's own lowest, (210), at the middle of the film's range of chemical potentials. In rev-vdW-DF2's tests of this slab with Cl, CO and an adatom, a finer k-mesh than the energies' moved an energy of adsorption by up to 0.02 eV (0.8%), a wider cell (where the site was the same) by 0.006 eV (0.3%), and more held layers by 0.04 eV (1.9%), where the percentages are of those energies' mean size. The clean slab has no moment in rev-vdW-DF2, but r²SCAN+rVV10 has a magnetic state that is 41 meV an atom lower, which isn't used.", "method": "Plane-wave PAW DFT in our DFT code. rev-vdW-DF2 made the structures and vibrations, from starts that learned potentials proposed, and r²SCAN+rVV10, optB88-vdW and RPBE are single points on those structures. optB88-vdW is close kin to rev-vdW-DF2, so their agreement shows little. RPBE has no dispersion, so it binds large fragments too weakly, to the slab and to each other. A star marks what is adsorbed. Energies are electronic, with no zero-point energy unless they say so. PET-MAD ran with D3 dispersion. The slab is Al32Co32, with its lowest 32 atoms held, in a cell of 0.91 nm² by 25 Å, with a dipole correction. Its k-mesh is 2×2 shifted for structures and 3×3 shifted for energies, which are extrapolated from a Gaussian smearing of 0.2 eV. Each energy had a search for lower electronic states. rev-vdW-DF2's also tested for a magnet, and the other methods have spin only where it found one. In a bond or a structure the slab's atoms are marked (s) and the layer's (l), and z is from the slab's highest atom under the layer alone. Atoms count as bonded within 1.22 times the sum of their covalent radii plus 0.1 Å, and hollows of different stacking aren't told apart. Wavenumbers are with the slab held still, so by the reduced mass the stretch of a bond to one of its atoms is too low, by up to about half where that atom is much the lighter. The layer is held still too, so the stretch of a heavy atom's bond to one of its light atoms can be several times too low. The layer serves as the surface. Its atoms stay near their places in the lowest arrangement found in which all touch the slab, and none of the slab's moves by over about 1.8 Å. Each energy is taken against that layer alone. Whatever the equation names is added to the whole layer. Whether such a layer would form, or last at a process's temperature, isn't tested here. Each reactant and product is at its lowest found, in a cell of its own with the whole layer.", "the_layer_alone_in_rev-vdW-DF2": {"copies_by_their_bonds": {"Al to 2 Al and 2 Co": 8, "Al to 2 Al": 3, "no bond to the slab": 2}, "contacts_of_bonding_length_between_copies": {"Al–Al": 30}}, "search": "The learned potential PET-MAD began 18 scans and 40 guesses with the bonds half made, and refined the lowest. DFT tried 4 of its lowest paths, and a lower one may exist. Moves between sites are taken to be faster than the step.", "known_errors": ["Against 15 barriers of small molecules on Ru, Rh, Ir and NiAl, derived from measurements (three are those of functionals that match molecular beams, one of them RPBE), the mean absolute error was 0.41 eV (46% of the mean size) in rev-vdW-DF2, 0.50 (55%) in r²SCAN+rVV10, 0.35 (39%) in optB88-vdW and 0.16 (18%) in RPBE. On average rev-vdW-DF2 put the 7 from the gas 0.56 eV (77%) too low, the 5 splittings on the surface 0.29 eV (31%) too low and the 3 recombinations 0.28 eV (22%) too high. In rev-vdW-DF2, 29 differences between them of over 0.2 eV (0.87 on average) were 58% off, and 86% had the right sign. So rev-vdW-DF2 missed our pass mark (0.2 eV and 25%, with differences under 50% off and 85% right in sign). RPBE met it. Trends between faces are barely tested. No measured case had a halogen, a precursor or a large ligand, or was on Mo or a silicide.", "In all 26 whole reactions that were checked against tabulated enthalpies (of metal halides, carbonyls and RuO₄), all four methods put the way from the gaseous precursor to the film too far uphill, by a mean 1.6 to 1.9 eV a molecule (47% to 57% of the mean size). Their spread doesn't show this error, and how it's shared among the steps is unknown.", "That check is of clean faces. Among spectators only two values were checked, water's binding among O on Ru and CO's barrier to burning among O on Rh (with 0.44 of a layer, against the measured 0.5), and the mean absolute error was 0.18 eV (20% of the mean size) in rev-vdW-DF2, 0.33 (37%) in r²SCAN+rVV10, 0.18 (21%) in optB88-vdW and 0.27 (30%) in RPBE. These are too few for a pass.", "A lower arrangement may exist. A fragment that is no step's reactant has seldom had such a start.", "Of 161 random states and tops on covered faces, a search twice as long from another seed found one lower by over 0.1 eV for 29 (18%), by 1.12 eV at most, and only a higher one for 25. It found one for 1 of the 2 that had none.", "In 14 random cases with no spin in the narrower cells, VASP's r²SCAN+rVV10 gave the saddles' heights over their two ends within 0.008 eV of this program's on average (1.0% of their mean size), and 0.04 eV at worst."], "outcome": "On the lowest proposed path DFT found no saddle, and its start relaxed straight to the products. The top is no stationary point: DFT relaxed it with its reacting coordinates held where PET-MAD's path was highest, and with springs on any other bond within the adsorbate that was about to part.", "top_above_the_reactants_eV": {"covered": {"rev-vdW-DF2": -0.03, "r²SCAN+rVV10": -0.09, "optB88-vdW": 0.02, "RPBE": -0.01, "range": "0.11 eV, of values near zero (0.11 eV without RPBE)"}}, "top_above_the_products_eV": {"covered": {"rev-vdW-DF2": 0.98, "r²SCAN+rVV10": 1.03, "optB88-vdW": 0.92, "RPBE": 1.31, "range": "0.39 eV, 37% of their mean size (0.11 eV without RPBE)"}}, "reaction_energy_eV": {"covered": {"rev-vdW-DF2": -1.01, "r²SCAN+rVV10": -1.12, "optB88-vdW": -0.9, "RPBE": -1.33, "range": "0.43 eV, 39% of their mean size (0.22 eV without RPBE)", "signs": "agree"}, "clean": {"rev-vdW-DF2": -0.71, "r²SCAN+rVV10": -0.95, "optB88-vdW": -0.56, "RPBE": -0.51}}, "rates": {"about": "By transition-state theory, at kT/h over the highest in free energy of the top and the two sides, with no tunnelling, diffusion or count of equivalent paths. Where two fragments meet, a constant is per site, and is to be multiplied by both coverages. The adsorbate's atoms vibrate harmonically on a rigid slab, with imaginary modes and those under 50 cm⁻¹ raised to that, which understates the entropy of what is loosely bound. They leave out the layer's own vibrations and the entropy of its arrangements.", "°C": [200, 300, 400], "forward": {"rev-vdW-DF2_zero_point_change_to_the_top_eV": -0.01, "rev-vdW-DF2_prefactor_over_the_top_at_300_°C_per_s": "1.1e+12", "log10_rate_constant_per_s": {"rev-vdW-DF2": [12.4, 12.4, 12.3], "r²SCAN+rVV10": [13.0, 12.9, 12.8], "optB88-vdW": [12.0, 12.0, 12.0], "RPBE": [12.3, 12.3, 12.2], "range": [1.0, 0.9, 0.8], "range_without_RPBE": [1.0, 0.9, 0.8]}}, "backward": {"rev-vdW-DF2_zero_point_change_to_the_top_eV": 0.0, "rev-vdW-DF2_prefactor_over_the_top_at_300_°C_per_s": "2.8e+11", "log10_rate_constant_per_s": {"rev-vdW-DF2": [1.1, 2.9, 4.1], "r²SCAN+rVV10": [0.4, 2.4, 3.8], "optB88-vdW": [1.7, 3.4, 4.6], "RPBE": [-2.5, -0.1, 1.6], "range": [4.2, 3.5, 3.0], "range_without_RPBE": [1.3, 1.0, 0.8]}}}, "in_rev-vdW-DF2": {"apart": {"Al(CH3)2*": "Al to 2 Al", "Al(CH3)*": "Al to 6 Al", "CH3*": "C to 1 Al"}, "along_the_path": {"top": {"eV_against_the_top_on_the_structures_mesh": 0.0, "parting_Al1–C6_Å": 2.35, "bonded": "Al to 3 Al; C to 1 Al"}, "after": {"eV_against_the_top_on_the_structures_mesh": -0.91, "parting_Al1–C6_Å": 4.48, "bonded": "Al to 6 Al; C to 1 Al"}}, "at_the_top": {"bonds_to_the_slab_Å": {"Al1–Al(l)": [2.62, 2.62, 2.71], "C6–Al(l)": [2.11]}, "own_bonds_Å": {"Al1–C2": 1.97, "C2–H3": 1.1, "C2–H4": 1.1, "C2–H5": 1.1, "Al1–C6": 2.35, "C6–H7": 1.11, "C6–H8": 1.1, "C6–H9": 1.1}, "bader_charge_e": -0.7, "bader_charges_e": {"Al1": 0.81, "C2": -0.72, "H3": -0.0, "H4": -0.0, "H5": 0.01, "C6": -0.87, "H7": 0.03, "H8": 0.02, "H9": 0.02}, "work_function_eV": {"the_layer_alone": 4.09, "with_it": 3.77}, "wavenumbers_cm-1": "64 74 92 99 117 135 169 189 230 393 490 623 625 638 671 1165 1188 1384 1386 1395 1403 2892 2933 2952 3002 3005 3021", "structure_Å": "Al1 0.00 0.00 4.10; C2 -0.93 0.64 5.71; H3 -0.27 1.26 6.34; H4 -1.29 -0.20 6.32; H5 -1.80 1.25 5.42; C6 1.69 -1.19 5.21; H7 2.62 -1.78 5.37; H8 1.89 -0.24 5.75; H9 0.91 -1.75 5.75; Al(l) 2.07 -1.47 3.16; Al(l) -0.42 -1.33 1.88; Al(l) 1.11 0.83 1.87"}}, "notes": ["On the clean face's lowest proposed path DFT found no saddle, as it only falls towards the products, so there is no top to compare.", "Where a top lies below the reactants or the products, the barrier is only the rise to the higher of those."], "doubts": ["Some of these results are doubtful; see the notes after them."], "notes_on_the_results": {"doubts": ["In rev-vdW-DF2 2 of 5 starts of Al(CH3)2* didn't stay as they were. The lowest of those became Al(CH3)* + CH3*, 0.93 eV below the given state, which may be short-lived.", "In rev-vdW-DF2 3 of 5 starts of Al(CH3)2* on the clean face didn't stay as they were. The lowest of those became Al(CH3)* + CH3*, 0.47 eV below the given state, which may be short-lived.", "Another path has a saddle in rev-vdW-DF2, at +0.32 eV from this top."]}, "run_times": ["a search for a fragment's layers with the learned potential PET-MAD (84 atoms): 1,540 s on 16 vCPUs (AMD EPYC).", "anneals by molecular dynamics, and relaxations with a learned potential, and not DFT (77 atoms): 107 s on one shared H100.", "relaxations with a learned potential, and not DFT (77 atoms): 1 s on one shared H100.", "rev-vdW-DF2 relaxation of a slab in our DFT code, 5 runs (77 atoms): 40 to 63 s each on 16 vCPUs (AMD EPYC, Intel Xeon).", "rev-vdW-DF2 single point on a slab in our DFT code, with a search for lower electronic states, 4 runs (77 to 86 atoms): 25 to 481 s each on 16 vCPUs (AMD EPYC).", "a search for a fragment's poses with the learned potential PET-MAD (86 atoms): 722 s on 16 vCPUs (AMD EPYC).", "a search for a step's saddles with the learned potential PET-MAD (86 atoms): 733 s on 16 vCPUs (Intel Xeon).", "rev-vdW-DF2 search for a saddle and its ends in our DFT code, with the learned potential PET-MAD choosing the steps (86 atoms): 2,859 s on 16 vCPUs (Intel Xeon).", "r²SCAN+rVV10 single point on a slab in our DFT code, with a search for lower electronic states, 2 runs (77 to 86 atoms): 115 to 126 s each on 16 vCPUs (AMD EPYC, Intel Xeon).", "optB88-vdW single point on a slab in our DFT code, with a search for lower electronic states, 2 runs (77 to 86 atoms): 29 to 37 s each on 16 vCPUs (AMD EPYC).", "RPBE single point on a slab in our DFT code, with a search for lower electronic states, 2 runs (77 to 86 atoms): 29 to 41 s each on 16 vCPUs (AMD EPYC, Intel Xeon).", "rev-vdW-DF2 force constants of an adsorbate by finite differences in our DFT code, 2 runs (86 atoms): 369 to 440 s each on 16 vCPUs (Intel Xeon)."]}